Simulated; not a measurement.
{"formula": "AsP3", "space_group": "Pm", "property": "effective masses", "method": {"name": "r²SCAN+rVV10 without spin–orbit coupling or phonons, as the bare bands' conductivity masses, averaged over each edge's carriers at 300 K", "program": "The DFT code and BoltzTraP2 26.3.1"}, "notes": ["The layers lie in the ab plane.", "A carrier's mass is the harmonic mean over directions.", "The distance to the next band is the least at one k-point, among the states within 0.1 eV of the edge.", "Coordinates of k are in the reciprocal axes of the conventional cell."], "caution": "Some of these results are doubtful; see the notes after them.", "values": {"electron_mass_mₑ": 0.15, "electron_masses_by_direction_mₑ": {"at 2° from [10−1]": 0.074, "at 10° from [101]": 0.17, "along b": 1.2}, "electron_mass_within_layers_mₑ": 0.18, "electron_density_of_states_mass_mₑ": 0.24, "effective_density_of_conduction_states_at_300_K_per_cm3": 2.9e+18, "conduction_bottom_at": "zone-boundary point k = (0, 0, 0.5)", "distance_to_the_next_conduction_band_eV": 1.57, "hole_mass_mₑ": 0.42, "hole_masses_by_direction_mₑ": {"at 8° from the normal to the bc plane": 0.18, "at 8° from c": 1.1, "along b": 1.4}, "hole_mass_within_layers_mₑ": 0.36, "hole_density_of_states_mass_mₑ": 1.4, "effective_density_of_valence_states_at_300_K_per_cm3": 4e+19, "valence_top_at": "near k = (0.09, 0, −0.2)", "distance_to_the_next_valence_band_eV": 1.28}, "structure": {"cell": {"a": 4.569, "b": 3.377, "c": 5.617, "beta": 102.8}, "sites": [["As", "1a", 0, 0, 0], ["P", "1a", 0.286, 0, 0.4107], ["P", "1b", 0.6062, 0.5, 0.4066], ["P", "1b", 0.6556, 0.5, 0.0192]], "relaxed_in": "r²SCAN+rVV10", "starting_structure": "a calculated one from the Alexandria database"}, "ground_state": {"method": "r²SCAN+rVV10", "program": "dft", "energy_above_hull_meV_per_atom": 38, "magnetic_order": "none"}, "notes_on_the_results": {"notes": ["The gap of these bands, 0.17 eV, is well under HSE06's with spin–orbit coupling, 0.55, so a light band's mass is probably too light.", "The remaining notes are on the crystal's structure and ground state.", "In r²SCAN+rVV10, a gap as narrow as this crystal's is often half the real one, or less."], "on_the_method": {"known_error": "These bands' gap is far from HSE06's, which our tests don't cover, and a light band's mass can then be off by a factor of two or more."}}, "run_times": {"this_property": ["r²SCAN+rVV10 single point with band energies, 6 runs (4 atoms, 240 k-points): from 8 s (bands at 1 k-point) to 15 s (bands at 291 k-points) on 4 vCPUs (AMD EPYC), summing to 73 s.", "BoltzTraP2, band interpolation and Boltzmann transport (4 atoms, 2 bands, 687 irreducible k-points): 13 s on 4 vCPUs (AMD EPYC).", "Together these used 5.7 vCPU-minutes."]}}